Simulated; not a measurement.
{"formula": "AcSbOSe2", "space_group": "P4/nmm", "property": "Mössbauer parameters", "of": {"nucleus": "121Sb"}, "method": {"name": "r²SCAN+rVV10", "program": "dft", "known_error": "In our tests its isomer shifts missed 16 measured ones by 0.5 mm/s on average, and its quadrupole couplings missed 83 measured ones of various elements, three of them Sb's, by 10% in the median."}, "notes": ["The parameters are for atoms at rest. Velocities are for the γ ray of 37.13 keV. The coupling is eQVzz, for the ground level's tabulated quadrupole moment Q of −543 mb (Stone, IAEA, INDC(NDS)-0833, 2021).", "The isomer shift is against InSb, from the density at the nucleus by a straight line that is fitted to the measured shifts of 16 sites. In our tests that line put InSb itself at +0.47 mm/s, and not at zero. How well it ranks similar crystals hasn't been tested.", "Spin–orbit coupling is left out, which can move the gradients at and beside Sb. In our tests it moved some heavy elements' by next to nothing, and Bi's in Bi₂Se₃ by over half.", "The remaining notes are on the crystal's structure and ground state.", "With spin–orbit coupling a gap in r²SCAN+rVV10 is usually too narrow, so it needn't be nearer the real one than the gap without."], "caution": "The crystal's structure or ground state is in some doubt; see the notes after the results.", "values": {"sites": {"Sb": {"isomer_shift_mm_per_s": -5.79, "quadrupole_coupling_mm_per_s": 8.24, "Vzz_1e21_V_per_m2": -18.8, "asymmetry": 0, "Vzz_axis": "along c (towards a neighbouring Se)"}}}, "structure": {"origin_choice": 2, "cell": {"a": 4.153, "c": 14.542}, "sites": [["Ac", "2c", 0.25, 0.25, 0.0905], ["Sb", "2c", 0.25, 0.25, 0.6279], ["O", "2a", 0.75, 0.25, 0], ["Se", "2c", 0.25, 0.25, 0.3911], ["Se", "2c", 0.25, 0.25, 0.8015]], "relaxed_in": "r²SCAN+rVV10", "starting_structure": "a calculated one from the Alexandria database"}, "ground_state": {"method": "r²SCAN+rVV10", "program": "dft", "energy_above_hull_meV_per_atom": 0, "magnetic_order": "none"}, "notes_on_the_results": {"notes": ["By Löwdin's projections, Sb's valence shell holds 1.86 s and 2.48 p electrons, of which the p orbital along the axis of Vzz holds 0.87 electrons, and the two across it 0.80 each on average. These counts move charge from anions to cations, so they compare only between sites with like neighbours, and to about 0.03 electron. In our tests an imbalance of under 0.2 electron followed the gradient poorly. In a few test crystals an s electron was worth about −19 mm/s of shift, and a p electron +1.", "The remaining notes are on the crystal's structure and ground state.", "In r²SCAN+rVV10, a gap as narrow as this crystal's is often half the real one, or less."]}, "run_times": {"this_property": ["r²SCAN+rVV10 single point with electric field gradients (10 atoms, 243 k-points): 50 s on 4 vCPUs (Intel Xeon).", "r²SCAN+rVV10 single point (10 atoms, 243 k-points): 67 s on 4 vCPUs (Intel Xeon).", "Together these used 7.8 vCPU-minutes."]}}